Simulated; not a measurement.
{"formula": "Ta3N5", "space_group": "Cmcm", "property": "a dopant's or impurity's charge states, levels and formation energy", "of": {"defect": "interstitial Fe"}, "series": ["Guests between the atoms in Ta3N5 (Cmcm)", "Fe between the atoms in different crystals"], "results": {"r²SCAN": {"method": {"name": "r²SCAN supercell at one k-point, searched from several starting structures in PBEsol, corrected for its size, and set against HSE06's band edges, with the energies of the states that are stable or nearly so from a larger supercell of 160 atoms", "program": "VASP 6.6.1 for the supercells and the alignment of the band edges, and our DFT code for the host's permittivities, gap in HSE06 and competing phases, with our own scripts for the search, the relaxations and the size correction", "known_error": "As it's run here, against 10 measured levels of interstitials (all in Si or Ge), this method was 0.08 eV off on average, or 7% of the gap (18% at worst), where guessing mid-gap is 27% off. Any that it didn't find in the gap (2) count as at its edge. That passed our mark. The tests of the method as it's run here weren't blind: the calculation, and our rules for which values count, were refined after results on those cases had been seen, though nothing was fitted to them. Formation energies were checked only for 8 interstitial 3d metals in Si, and were 0.43 eV (16%) from measured ones on average, and mostly too low.", "formation_energies": "They are VASP's, all lowered by 0.06 eV, which is our DFT code's difference from it on single points at a charge of +2, each with its own elements. That is because VASP's PAW files here are lighter. At a charge of +4 the shifted energy still lies about 0.12 eV above our DFT code's."}, "values": {"host_band_gap_in_HSE06_eV": 2.27, "stable_charges": [4, 3, 2, 1, 0], "further_charges_may_be_stable": true, "transition_levels": [{"charges": "+4/+3", "above_valence_band_eV": 0.62, "below_conduction_band_eV": 1.65}, {"charges": "+3/+2", "above_valence_band_eV": 0.75, "below_conduction_band_eV": 1.52}, {"charges": "+2/+1", "above_valence_band_eV": 1.48, "below_conduction_band_eV": 0.79}, {"charges": "+1/0", "above_valence_band_eV": 2.07, "below_conduction_band_eV": 0.2}], "formation_energy_with_fermi_level_at_valence_band_top_eV": {"+4": -3.57, "+3": -2.95, "+2": -2.2, "+1": -0.72, "0": 1.35, "-1": 3.8, "-2": 6.78}, "formation_energy_with_fermi_level_in_mid_gap_eV": 0.07, "growth_for_these_energies": {"favours_the_defect": "most", "chemical_potentials_from_elements_at_0_K_eV": {"Fe": 0.0}, "in_equilibrium_with": ["elemental Fe"]}, "unpaired_electrons": {"+4": 4, "+3": 5, "+2": 4, "+1": 3, "0": 2}}, "bader_charges": {"method": "Bader's partition of r²SCAN's density in our DFT code, on VASP's structures and spins, in units of e. They are usually much smaller than formal charges.", "by_the_cell's_charge": {"+4": {"guest": 1.5, "nearest_neighbours": [{"element": "N", "count": 4, "mean_charge": -1.52, "in_the_perfect_crystal": -1.61}]}, "+3": {"guest": 1.52, "nearest_neighbours": [{"element": "N", "count": 6, "mean_charge": -1.61, "in_the_perfect_crystal": -1.59}]}, "+2": {"guest": 1.27, "nearest_neighbours": [{"element": "N", "count": 6, "mean_charge": -1.63, "in_the_perfect_crystal": -1.59}]}, "+1": {"guest": 0.99, "nearest_neighbours": [{"element": "N", "count": 6, "mean_charge": -1.63, "in_the_perfect_crystal": -1.59}]}, "0": {"guest": 0.71, "nearest_neighbours": [{"element": "N", "count": 4, "mean_charge": -1.64, "in_the_perfect_crystal": -1.61}]}}}, "second_code": {"method": "Our DFT code repeated the stable states in r²SCAN as single points on VASP's structures and spins, with its own PAW files and its own energies of the elements. It then searched each for a lower electronic state, with the spin free and the atoms held. The structures, the band edges, any change in a larger supercell and any hydrogen-like estimate are taken from the first calculation, so those aren't checked.", "levels_above_valence_band": {"(+4/+3)": {"VASP_eV": 0.62, "dft_eV": 0.71, "difference_as_percent_of_the_gap": 4.0}, "(+3/+2)": {"VASP_eV": 0.75, "dft_eV": 0.78, "difference_as_percent_of_the_gap": 1.5}, "(+2/+1)": {"VASP_eV": 1.48, "dft_eV": 1.51, "difference_as_percent_of_the_gap": 1.5}, "(+1/0)": {"VASP_eV": 2.07, "dft_eV": 2.07, "difference_as_percent_of_the_gap": -0.3}}, "formation_energy_from_the_elements_in_mid_gap": {"VASP_eV": 0.13, "dft_eV": 0.07, "difference_as_percent": -46.9}, "search_by_charge": {"+4": "It found no state more than 0.05 eV lower.", "+3": "It found no state more than 0.05 eV lower.", "+2": "It found no state more than 0.05 eV lower.", "+1": "It found no state more than 0.05 eV lower.", "0": "It found no state more than 0.05 eV lower."}}}, "HSE06": {"method": {"name": "HSE06 supercell at one k-point, with the atoms relaxed from where r²SCAN left them after a search in PBEsol, and corrected for its size, with r²SCAN's changes of energy in a larger supercell of 160 atoms", "program": "Our DFT code, after the semilocal runs in VASP 6.6.1, with our own scripts for the search, the relaxations and the size correction", "known_error": "As it's run here, against 9 measured levels of interstitials (all in Si or Ge), this method was 0.13 eV off on average, or 12% of the gap (28% at worst), where guessing mid-gap is 26% off. Any that it didn't find in the gap (2) count as at its edge. That missed our pass mark, since it lacked over a fifth of the levels. It gave no value for 1 more. The tests of the method as it's run here weren't blind: the calculation, and our rules for which values count, were refined after results on those cases had been seen, though nothing was fitted to them."}, "values": {"host_band_gap_eV": 2.27, "stable_charges": [4, 3, 2, 1, 0], "further_charges_may_be_stable": true, "transition_levels": [{"charges": "+4/+3", "above_valence_band_eV": 0.24, "below_conduction_band_eV": 2.03}, {"charges": "+3/+2", "above_valence_band_eV": 0.48, "below_conduction_band_eV": 1.79}, {"charges": "+2/+1", "above_valence_band_eV": 1.82, "below_conduction_band_eV": 0.45}, {"charges": "+1/0", "above_valence_band_eV": null, "below_conduction_band_eV": null}], "capture_of_a_carrier": {"charge_before": 3, "captures": "electron", "zero_phonon_line_eV": 1.79, "relaxation_energy_eV": 0.42, "mean_phonon_energy_meV": 67, "huang_rhys_factor": 6.3, "classical_barrier_to_nonradiative_capture_eV": 1.1, "emission_peak_if_radiative_eV": 1.37, "emission_width_at_300_K_eV": 0.43}}}, "DD-RSH-CAM": {"method": {"name": "DD-RSH-CAM supercell at one k-point, with the atoms relaxed from where r²SCAN left them after a search in PBEsol, and also from where the other hybrid did, and corrected for its size, with r²SCAN's changes of energy in a larger supercell of 160 atoms", "program": "Our DFT code, after the semilocal runs in VASP 6.6.1, with our own scripts for the search, the relaxations and the size correction", "known_error": "As it's run here, against 9 measured levels of interstitials (all in Si or Ge), this method was 0.23 eV off on average, or 20% of the gap (54% at worst), and mostly too high, where guessing mid-gap is 26% off. Any that it didn't find in the gap (2) count as at its edge. That missed our pass mark, since it lacked over a fifth of the levels. It gave no value for 1 more. The tests of the method as it's run here weren't blind: the calculation, and our rules for which values count, were refined after results on those cases had been seen, though nothing was fitted to them."}, "values": {"host_band_gap_eV": 2.31, "stable_charges": null, "transition_levels": [{"charges": "+3/+2", "above_valence_band_eV": 0.76, "below_conduction_band_eV": 1.55}, {"charges": "+2/+1", "above_valence_band_eV": null, "below_conduction_band_eV": null}, {"charges": "+1/0", "above_valence_band_eV": null, "below_conduction_band_eV": null}], "capture_of_a_carrier": {"charge_before": 3, "captures": "electron", "zero_phonon_line_eV": 1.55, "relaxation_energy_eV": 0.5, "mean_phonon_energy_meV": 68, "huang_rhys_factor": 7.4, "classical_barrier_to_nonradiative_capture_eV": 0.55, "emission_peak_if_radiative_eV": 1.05, "emission_width_at_300_K_eV": 0.47}}}}, "formation_energy_from_the_elements_in_mid_gap": {"about": "The guest comes from its element at 0 K, and any atom that it replaces returns to its own, so no compound limits their chemical potentials. The Fermi level is in the middle of HSE06's gap, and each method has its own lowest charge there. The elements have r²SCAN's structures and magnetic orders in each method, but for weak moments and moves worth under 0.05 eV, and any change that r²SCAN found in a larger supercell is added in each. Unless it's noted otherwise, the r²SCAN and rev-vdW-DF2 values are VASP's, shifted by our DFT code's difference from it on single points in r²SCAN. The HSE06 value comes from the same code and supercells as its levels, with no dispersion forces. The rev-vdW-DF2 value comes from single points in VASP on r²SCAN's structures and spins, at each charge within 0.5 eV of the lowest in r²SCAN. HSE06's and rev-vdW-DF2's formation energies haven't been checked against measurements. HSE06's value rests on elemental Fe, and a hybrid is poorly suited to a magnetic metal.", "r²SCAN": {"program": "VASP, shifted towards our DFT code", "charge": 2, "energy_eV": 0.07}, "HSE06": {"program": "our DFT code", "charge": 2, "energy_eV": -0.81, "by_charge_with_fermi_level_at_valence_band_top_eV": {"+4": -3.81, "+3": -3.56, "+2": -3.09, "+1": -1.26}}, "rev-vdW-DF2": {"program": "VASP, shifted towards our DFT code", "charge": 2, "energy_eV": 0.46}, "agreement": {"on_the_sign": "they disagree", "spread_eV": 1.27, "spread_as_percent_of_the_mean_size": 284}}, "explaining_quantities": {"about": "These are for the first supercell, and the charges that came out stable, except those whose energy is only an estimate. Each functional relaxes from the last one's structure, and stops once it's predicted to gain under 8 meV more (16 in r²SCAN, after its first step), so distances may be a few hundredths of an Å off its own minimum, or still the last one's. One k-point can split bonds that should be equal, by as much as 6% for a soft centre in a narrow gap, and so a splitting of that size doesn't show a real distortion. A guest's move off its site may be false too. Orbitals are Kohn–Sham ones at the supercell's one k-point, which misses the band edges, and count from that functional's own valence-band top with no correction for the cell's charge, so they aren't transition levels. The nearest atoms needn't all be bonded.", "host_band_edges_on_r²SCAN's_structure_with_the_mean_potentials_aligned": {"r²SCAN": {"valence_band_top_eV": 0.0, "conduction_band_bottom_eV": 1.58}, "HSE06": {"valence_band_top_eV": -0.42, "conduction_band_bottom_eV": 1.85}}, "host_static_permittivity_in_r²SCAN_principal_values": [33.6, 38.1, 57.0], "r²SCAN": {"moments_and_shares": "within VASP's atomic spheres", "by_charge": {"+4": {"nearest_atoms_Å": {"N": [1.87, 1.88, 1.94, 2.06]}, "largest_move_of_a_host_atom_Å": 0.55, "the_cell's_moment_μB": 4, "moment_on_the_guest_μB": 3.05, "highest_filled_orbital": {"eV": -0.28, "percent_on_the_guest": 1}, "lowest_empty_orbital": {"eV": 0.62, "percent_on_the_guest": 73}}, "+3": {"nearest_atoms_Å": {"N": [2.16, 2.18, 2.18, 2.19, 2.41, 2.43]}, "largest_move_of_a_host_atom_Å": 0.31, "the_cell's_moment_μB": 5, "moment_on_the_guest_μB": 3.83, "highest_filled_orbital": {"eV": -0.27, "percent_on_the_guest": 2}, "lowest_empty_orbital": {"eV": 0.67, "percent_on_the_guest": 73}}, "+2": {"nearest_atoms_Å": {"N": [2.22, 2.24, 2.25, 2.28, 2.41, 2.45]}, "largest_move_of_a_host_atom_Å": 0.26, "the_cell's_moment_μB": 4, "moment_on_the_guest_μB": 3.51, "highest_filled_orbital": {"eV": 0.36, "percent_on_the_guest": 74}, "lowest_empty_orbital": {"eV": 1.47, "percent_on_the_guest": 66}}, "+1": {"nearest_atoms_Å": {"N": [2.23, 2.25, 2.27, 2.29, 2.49, 2.57]}, "largest_move_of_a_host_atom_Å": 0.2, "the_cell's_moment_μB": 3, "moment_on_the_guest_μB": 3.08, "highest_filled_orbital": {"eV": 1.08, "percent_on_the_guest": 73}, "lowest_empty_orbital": {"eV": 2.07, "percent_on_the_guest": 1}}, "0": {"nearest_atoms_Å": {"N": [2.02, 2.04, 2.08, 2.12]}, "largest_move_of_a_host_atom_Å": 0.18, "the_cell's_moment_μB": 2, "moment_on_the_guest_μB": 2.2, "highest_filled_orbital": {"eV": 1.07, "percent_on_the_guest": 67}, "lowest_empty_orbital": {"eV": 2.06, "percent_on_the_guest": 9}}}}, "HSE06": {"moments_and_shares": "Hirshfeld's and Voronoi's, in our DFT code", "by_charge": {"+4": {"nearest_atoms_Å": {"N": [1.86, 1.86, 1.93, 2.04]}, "largest_move_of_a_host_atom_Å": 0.56, "the_cell's_moment_μB": 4, "moment_on_the_guest_μB": 3.29, "highest_filled_orbital": {"eV": -0.31, "percent_on_the_guest": 0}, "lowest_empty_orbital": {"eV": 1.65, "percent_on_the_guest": 52}}, "+3": {"nearest_atoms_Å": {"N": [2.17, 2.18, 2.18, 2.19, 2.41, 2.43]}, "largest_move_of_a_host_atom_Å": 0.31, "the_cell's_moment_μB": 5, "moment_on_the_guest_μB": 3.99, "highest_filled_orbital": {"eV": -0.3, "percent_on_the_guest": 0}, "lowest_empty_orbital": {"eV": 1.62, "percent_on_the_guest": 61}}, "+2": {"nearest_atoms_Å": {"N": [2.24, 2.25, 2.26, 2.28, 2.43, 2.47]}, "largest_move_of_a_host_atom_Å": 0.24, "the_cell's_moment_μB": 4, "moment_on_the_guest_μB": 3.57, "highest_filled_orbital": {"eV": -0.22, "percent_on_the_guest": 40}, "lowest_empty_orbital": {"eV": 2.6, "percent_on_the_guest": 29}}, "+1": {"nearest_atoms_Å": {"N": [2.25, 2.27, 2.29, 2.3, 2.52, 2.59]}, "largest_move_of_a_host_atom_Å": 0.18, "the_cell's_moment_μB": 3, "moment_on_the_guest_μB": 3.06, "highest_filled_orbital": {"eV": 1.07, "percent_on_the_guest": 61}, "lowest_empty_orbital": {"eV": 2.79, "percent_on_the_guest": 0}}}}, "DD-RSH-CAM": {"moments_and_shares": "Hirshfeld's and Voronoi's, in our DFT code", "by_charge": {"+3": {"is_settled": false, "nearest_atoms_Å": {"N": [2.16, 2.17, 2.18, 2.19, 2.4, 2.42]}, "largest_move_of_a_host_atom_Å": 0.31, "the_cell's_moment_μB": 5, "moment_on_the_guest_μB": 4.22, "highest_filled_orbital": {"eV": -0.3, "percent_on_the_guest": 1}, "lowest_empty_orbital": {"eV": 2.17, "percent_on_the_guest": 48}}, "+2": {"is_settled": false, "nearest_atoms_Å": {"N": [2.24, 2.25, 2.26, 2.28, 2.43, 2.47]}, "largest_move_of_a_host_atom_Å": 0.23, "the_cell's_moment_μB": 4, "moment_on_the_guest_μB": 3.69, "highest_filled_orbital": {"eV": -0.27, "percent_on_the_guest": 11}, "lowest_empty_orbital": {"eV": 2.81, "percent_on_the_guest": 2}}}}}, "structure": {"host": {"relaxed_in": "r²SCAN", "relaxed_by": "our DFT code", "cell": {"a": 3.872, "b": 10.262, "c": 10.298}, "sites": [["Ta", "4c", 0, 0.1966, 0.25], ["Ta", "8f", 0, 0.1334, 0.56], ["N", "4c", 0, 0.763, 0.25], ["N", "8f", 0, 0.047, 0.1187], ["N", "8f", 0, 0.3079, 0.0741]], "starting_structure": "a measured one from the Crystallography Open Database"}, "defect_in_r²SCAN": {"supercell_vectors_Å": [[0.0, -10.262, 0.0], [0.0, 0.0, 10.298], [-9.681, -5.131, 0.0]], "the_16_nearest_atoms_from_the_guest_by_charge_Å": {"+4": [["N", 1.87, -0.01, 0.06], ["N", -1.88, -0.02, 0.07], ["N", -0.01, 1.91, 0.34], ["N", 0.0, -1.76, -1.07], ["N", -0.01, -1.4, 1.92], ["Ta", 2.03, 1.91, 0.71], ["Ta", -2.04, 1.91, 0.71], ["Ta", -2.04, -1.57, -1.35], ["Ta", 2.05, -1.57, -1.35], ["Ta", -2.02, -0.93, 2.01], ["Ta", 2.02, -0.93, 2.02], ["N", 2.01, 0.0, -2.63], ["N", -2.03, 0.0, -2.64], ["Ta", -0.01, -3.28, 0.63], ["N", 1.94, -2.69, 0.49], ["N", -1.94, -2.7, 0.49]], "+3": [["N", 1.62, 0.6, 1.3], ["N", -1.64, 0.6, 1.3], ["N", 1.64, 0.61, -1.31], ["N", -1.65, 0.61, -1.31], ["N", -0.01, -1.72, -1.69], ["N", -0.01, -1.74, 1.7], ["N", -0.01, 2.91, 0.0], ["Ta", 1.94, 2.22, -0.01], ["Ta", -1.96, 2.23, -0.01], ["N", 1.93, -2.32, 0.0], ["N", -1.95, -2.33, 0.0], ["Ta", -0.02, -3.06, 0.0], ["Ta", 1.96, -1.27, 1.99], ["Ta", -1.97, -1.27, 1.98], ["Ta", 1.97, -1.26, -1.99], ["Ta", -1.97, -1.27, -1.99]], "+2": [["N", 1.68, 0.68, 1.29], ["N", -1.71, 0.68, 1.29], ["N", 1.68, 0.68, -1.34], ["N", -1.72, 0.68, -1.34], ["N", -0.02, -1.68, 1.72], ["N", -0.02, -1.69, -1.78], ["N", 1.91, -2.22, -0.03], ["Ta", -0.04, -2.93, -0.03], ["Ta", 1.88, 2.28, -0.03], ["N", -1.97, -2.23, -0.03], ["Ta", -1.95, 2.28, -0.03], ["Ta", 1.94, -1.19, 1.98], ["Ta", -1.99, -1.19, 1.97], ["Ta", 1.94, -1.19, -2.02], ["N", -0.03, 3.05, -0.03], ["Ta", -1.98, -1.19, -2.02]], "+1": [["N", -1.74, 0.55, 1.28], ["N", 1.77, 0.55, 1.28], ["N", -1.73, 0.55, -1.36], ["N", 1.75, 0.54, -1.36], ["N", 0.01, -1.82, 1.7], ["N", 0.02, -1.84, -1.8], ["Ta", 1.91, 2.14, -0.04], ["Ta", -1.9, 2.14, -0.04], ["N", 0.01, 2.92, -0.04], ["Ta", -1.94, -1.31, 1.93], ["Ta", 0.01, -3.05, -0.04], ["Ta", 1.97, -1.31, 1.93], ["Ta", -1.93, -1.31, -2.01], ["Ta", 1.97, -1.31, -2.01], ["N", -1.94, -2.43, -0.04], ["N", 1.97, -2.41, -0.04]], "0": [["N", 1.97, -0.47, 0.11], ["N", -1.98, -0.46, 0.12], ["N", 0.0, 0.97, -1.84], ["N", 0.0, 1.6, 1.39], ["Ta", 1.96, 1.11, 1.46], ["Ta", -1.98, 1.11, 1.46], ["Ta", -1.97, 0.45, -1.79], ["Ta", 1.97, 0.44, -1.8], ["Ta", 0.0, 2.8, -0.53], ["N", 0.01, -2.91, -0.38], ["N", -1.96, 2.25, -0.37], ["N", 1.96, 2.26, -0.38], ["Ta", -1.93, -2.32, -0.52], ["Ta", 1.95, -2.32, -0.53], ["N", -1.95, -1.42, -2.36], ["N", 1.96, -1.42, -2.37]]}}}, "notes": {"on all the methods": ["Charges from +4 to −2 were calculated, in a supercell of 80 atoms whose images lie 10.3 Å apart. There, at one mean-value k-point, away from Γ, VASP relaxed 143 defect structures with PBEsol, and then, with r²SCAN, the best at each charge that the defect held. A relaxation stops, often at its first step in the second functional, once it is predicted to gain under 4 meV more in the first or 8 meV in the second (16 after its first step), and that gain is counted. One that runs out of steps may have up to 50 meV left. The size correction (after Kumagai and Oba) uses a static permittivity of 34 to 57 by axis. Of the structures in PBEsol, 64 began from random places, at charges of +4, +3, +2, +1, 0 and −1. Where PBEsol left other forms near the best there, the lowest few were relaxed in r²SCAN too. Last, eight in PBEsol began from the best structure of a nearby charge, which led to a lower state at a charge of +1. That stage, with its finds carried to nearby charges, lowered the first supercell's own state by 0.25 eV at +4 and 0.28 eV at +1. Since the first supercell's size can decide between close structures, two more of them, at charges of +3 and +2, were relaxed in r²SCAN in a larger one too. No clearly lower state came of that.", "Only its likeliest places and some random ones were calculated, so a lower one may have been missed.", "A guest that takes a host atom's site, and leaves that atom between the others, can count as this defect too, but the search often misses such forms. The values aren't compared with those of the two as separate defects, which may cost less.", "Only the nearest neighbours are listed, so longer bonds may be left out.", "Every value leaves out spin–orbit coupling, which in r²SCAN hardly changes the host's gap.", "The host was relaxed with its symmetry kept. On a coarser k-mesh that both codes took, VASP's gap with the supercell's PAW files differs from our DFT code's in HSE06 by −0.074 eV (−3.2%), and in DD-RSH-CAM by −0.147 eV (−6.4%). The conduction-band bottom is set by our DFT code's gap, so depths below it from VASP's cells would change by as much against VASP's own.", "DD-RSH-CAM's share of exact exchange comes from the electronic permittivity in r²SCAN, and wasn't made self-consistent. Fitted to the screening in the random-phase approximation on r²SCAN's bands, its inverse range is 1.43 Å⁻¹.", "The search can still miss a lower structure. In 91 settled defects of a random sample, twelve further random starting structures at each charge that they held lowered the least energy at some Fermi level by over 0.1 eV in 11, in r²SCAN's first supercell. The median of those falls was 0.4 eV (17% of the gap), and the largest 1.9 eV. Counting unstable charges too, 27 of 424 states fell by over 0.1 eV. This record's values include no such further random structures.", "At a charge of +4 and +1, the search's last stage replaced its earlier state, for a gain of under 0.5 eV. That earlier state could still be the lower in a larger supercell or a hybrid.", "To scale any error here, 0.1 eV is 4.4% of this crystal's gap in HSE06. The tests and other runs of ours that the methods' notes cite mostly used earlier builds of the programs."], "on r²SCAN": ["Aligned by the mean electrostatic potential, HSE06's valence-band top lies 0.42 eV below r²SCAN's, and its conduction-band bottom 0.26 eV above r²SCAN's, whose gap is 1.58 eV with the supercell's settings. Unless it is said below, a deep level stays put while those edges move, so its depth changes by that edge's shift.", "With r²SCAN, VASP also relaxed the states that are stable or nearly so in a larger supercell, of 160 atoms whose images lie 12.9 Å apart, and corrected them likewise. That changed their energies by −0.34 eV at +4, −0.04 eV at +3, 0.00 eV at +2, 0.00 eV at +1 and −0.01 eV at 0. One more state was run in that cell, but at a charge of −1, a carrier that was held in the first cell didn't stay localised there by our test, which can be too strict, so its energy is less sure. The results include those changes, while the structures and the relaxation that follows a capture are the first cell's. Any other charge takes the change of the nearest one that was repeated. A still larger cell might move (+4/+3) by up to as much again, either way.", "No negative state was found to be stable in the gap (though the crossing (0/−1) lies only 0.18 eV inside the conduction band).", "At a charge of +2, with four unpaired electrons and 88% of the atoms' spin on one Fe, it has 6 N at 2.22 to 2.45 Å. At a charge of +1, with three unpaired electrons and 86% of the atoms' spin on one Fe, it has 6 N at 2.23 to 2.57 Å. At a charge of +3, with five unpaired electrons and 81% of the atoms' spin on one Fe, it has 6 N at 2.16 to 2.43 Å. At a charge of +4, with four unpaired electrons and 82% of the atoms' spin on one Fe, it has 4 N at 1.87 to 2.06 Å. At a charge of 0, with two unpaired electrons and 82% of the atoms' spin on one Fe, it has 4 N at 2.02 to 2.12 Å.", "Of that relaxation, 0.16 eV is the correction for the cell's size, mostly for the ions' polarisation beyond it. The motion and its forces are only those within the cell. By the forces that set off that motion, the phonons' mean energy is 59 meV, and so the Huang–Rhys factor is 6.0. That makes the band 0.34 eV wide at half its height in the cold, and 0.38 eV at 300 K. The two states' parabolas cross 0.90 eV up, which is the classical barrier to capture without light. Any error in HSE06's gap passes into these energies. Stiff modes rule the phonons' mean energy, so the Huang–Rhys factor is a lower bound. This isn't the light of a transition within Fe's own d or f shells, which wasn't calculated. In our tests of an earlier version of this method in GaN, emission peaks were 0.15 to 0.9 eV too low, or 4 to 26% of its gap.", "Where Fe has a partly filled d or f shell, its levels are less sure, since r²SCAN misplaces such a shell.", "With the Fermi level less than 1.10 eV above the valence-band top its energy is below zero, so it would form until it had pushed the Fermi level back.", "The charge +3 is stable by only 0.06 eV, which is within this method's error, so it may not be stable at all.", "The chemical potentials rest on energies at 0 K in r²SCAN, by our DFT code, of the elements, the host and any competing phases, each relaxed within its symmetry and searched for lower magnetic states in small cells. Those phases were picked from lists of known and predicted crystals by earlier calculations and learned potentials' estimates, so one may have been missed. Unmeasured cells that seem to be only the host with a little of the guest weren't counted.", "No charge more positive than +4 was calculated, though it may reach one, so a level may be missing, and the formation energy too high."], "on HSE06": ["Our DFT code then relaxed the perfect cell and eight of the defect's structures in HSE06, on the same lattice. The perfect cell's atoms moved by up to 0.01 Å, which gained 0.03 eV, and the defect's structures were given the same moves beforehand. The valence-band top and the gap of 2.27 eV are HSE06's by our DFT code for the crystal's own cell, whose atoms were relaxed likewise, but on a k-mesh and with its symmetry kept. That hardly changed the gap.", "At each structure's end our DFT code searched for a lower electronic state, with the net spin free. The atoms were held in that search, so it can miss a state that is lower only once they have moved. At a charge of −2 it found a state 0.56 eV lower, with a net moment of 0.0 μB, which isn't counted, since a carrier is in a band or a wide orbital there, which gains too much by exchange with itself in so small a cell.", "With r²SCAN, VASP also relaxed the states that are stable or nearly so in a larger supercell, of 160 atoms whose images lie 12.9 Å apart, and corrected them likewise. That changed their energies by −0.34 eV at +4, −0.04 eV at +3, 0.00 eV at +2, 0.00 eV at +1 and −0.01 eV at 0. One more state was run in that cell, but at a charge of −1, a carrier that was held in the first cell didn't stay localised there by our test, which can be too strict, so its energy is less sure. HSE06 wasn't run in that cell, and its energies at those charges are given the same changes. A still larger cell might move a level by up to as much again, either way. Any other charge takes the change of the nearest one that was repeated.", "As the Fermi level rises through the gap, the defect's charge goes from +4 to +3, then +2, then +1, then 0. (+4/+3) lies 0.24 eV above the valence-band top and 2.03 eV below the conduction-band bottom. (+3/+2) lies 0.48 eV above the valence-band top and 1.79 eV below the conduction-band bottom. (+2/+1) lies 1.82 eV above the valence-band top and 0.45 eV below the conduction-band bottom. (+1/0) isn't settled: at a charge of 0, a further electron may well be held like the one before it, but this method can't show by how much. It isn't known whether the defect can turn negative.", "At a charge of +2, with four unpaired electrons and 89% of the atoms' spin on one Fe, it has 6 N at 2.24 to 2.47 Å. At a charge of +3, with five unpaired electrons and 80% of the atoms' spin on one Fe, it has 6 N at 2.17 to 2.43 Å. At a charge of +1, with three unpaired electrons and 88% of the atoms' spin on one Fe, it has 6 N at 2.25 to 2.59 Å. At a charge of +4, with four unpaired electrons and 82% of the atoms' spin on one Fe, it has 4 N at 1.86 to 2.04 Å.", "The defect's own relaxation in HSE06 gained 0.02 eV at +4, 0.01 eV at +3, 0.01 eV at +2, 0.02 eV at +1, 0.03 eV at 0, 0.04 eV at −1 and 0.08 eV at −2.", "At a charge of +3 the defect can capture an electron from the conduction-band bottom, which frees 1.79 eV. The atoms then move, by 1.5 amu^½ Å in mass-weighted distance, and give 0.42 eV to phonons, so the emission peaks at 1.37 eV. Of that relaxation, 0.14 eV is the correction for the cell's size, mostly for the ions' polarisation beyond it. The motion and its forces are only those within the cell. By the forces that set off that motion, the phonons' mean energy is 67 meV, and so the Huang–Rhys factor is 6.3. That makes the band 0.40 eV wide at half its height in the cold, and 0.43 eV at 300 K. The two states' parabolas cross 1.1 eV up, which is the classical barrier to capture without light. Any error in HSE06's gap passes into these energies. Stiff modes rule the phonons' mean energy, so the Huang–Rhys factor is a lower bound. This isn't the light of a transition within Fe's own d or f shells, which wasn't calculated. This hybrid's light, as it's calculated here, wasn't checked against measurement.", "Where Fe has a partly filled d or f shell, its levels are less sure, since its starting structures and spins come from semilocal functionals, and a hybrid too can misplace such a shell. That near the valence-band top, and at so high a charge, (+4/+3) may not lie in the gap at all, given the error of the correction for the cell's size.", "These further numbers aren't settled. By HSE06's own states, at +4, +3, +2, +1, 0, −1 and −2, (+1/0) lies 0.28 eV inside the conduction band."], "on DD-RSH-CAM": ["Our DFT code then relaxed the perfect cell and nine of the defect's structures in DD-RSH-CAM, on the same lattice. The perfect cell's atoms moved by up to 0.01 Å, which gained 0.04 eV, and the defect's structures were given the same moves beforehand. The valence-band top and the gap of 2.31 eV are DD-RSH-CAM's by our DFT code for the crystal's own cell, whose atoms were relaxed likewise, but on a k-mesh and with its symmetry kept. That widened the gap by 0.01 eV. DD-RSH-CAM's share of exact exchange falls from 100% at short range to 11% at long range, which is the inverse of the crystal's electronic permittivity, and is half way between at 0.3 Å. Where a band edge is made of d levels whose shell isn't full, DD-RSH-CAM's gap can be far too wide: by 1 to 3 eV in the monoxides from MnO to NiO (Liu et al., 2020, J. Phys.: Condens. Matter 32, 015502). In our tests it is 0.7 eV too wide in TiO₂, whose shell is empty, and in LiCoO₂, whose cobalt has no moment, it is 6.5 eV where HSE06 gives 4.2.", "At each structure's end our DFT code searched for a lower electronic state, with the net spin free. The atoms were held in that search, so it can miss a state that is lower only once they have moved. For the states that count it found none more than 0.03 eV lower.", "At a charge of 0 the defect was also relaxed from the structure and spin that it has in HSE06, which gave no clearly lower state that it holds tightly.", "With r²SCAN, VASP also relaxed the states that are stable or nearly so in a larger supercell, of 160 atoms whose images lie 12.9 Å apart, and corrected them likewise. That changed their energies by −0.34 eV at +4, −0.04 eV at +3, 0.00 eV at +2, 0.00 eV at +1 and −0.01 eV at 0. One more state was run in that cell, but at a charge of −1, a carrier that was held in the first cell didn't stay localised there by our test, which can be too strict, so its energy is less sure. DD-RSH-CAM wasn't run in that cell, and its energies at those charges are given the same changes. A still larger cell might move a level by up to as much again, either way. Any other charge takes the change of the nearest one that was repeated.", "As the Fermi level rises through the gap, the defect's charge seems to go from +3 to +2, then +1, then 0. (+3/+2) lies 0.76 eV above the valence-band top and 1.55 eV below the conduction-band bottom. (+2/+1) isn't settled: at a charge of +1, a further electron may well be held like the one before it, but this method can't show by how much. (+1/0) isn't settled: at a charge of +1, a further electron may well be held like the one before it, but this method can't show by how much. It isn't known whether the defect can turn negative.", "That puts (+4/+3) 1.65 eV, (+3/+2) 1.52 eV, (+2/+1) 0.79 eV and (+1/0) 0.20 eV below HSE06's conduction-band bottom.", "At a charge of +2, with four unpaired electrons and 92% of the atoms' spin on one Fe, it has 6 N at 2.24 to 2.47 Å. At a charge of +3, with five unpaired electrons and 84% of the atoms' spin on one Fe, it has 6 N at 2.16 to 2.42 Å.", "In DD-RSH-CAM some of the charge is in a band at a charge of −1 and −2, so those are left out.", "The defect's own relaxation in DD-RSH-CAM gained 0.03 eV at +4, 0.02 eV at +3, 0.03 eV at +2, 0.03 eV at +1 and 0.28 eV at 0.", "At a charge of +3 the defect can capture an electron from the conduction-band bottom, which frees 1.55 eV. The atoms then move, by 1.5 amu^½ Å in mass-weighted distance, and give 0.50 eV to phonons, so the emission peaks at 1.05 eV. Of that relaxation, 0.15 eV is the correction for the cell's size, mostly for the ions' polarisation beyond it. The motion and its forces are only those within the cell. By the forces that set off that motion, the phonons' mean energy is 68 meV, and so the Huang–Rhys factor is 7.4. That makes the band 0.44 eV wide at half its height in the cold, and 0.47 eV at 300 K. The two states' parabolas cross 0.55 eV up, which is the classical barrier to capture without light. Any error in DD-RSH-CAM's gap passes into these energies. Stiff modes rule the phonons' mean energy, so the Huang–Rhys factor is a lower bound. This isn't the light of a transition within Fe's own d or f shells, which wasn't calculated. This hybrid's light, as it's calculated here, wasn't checked against measurement.", "Where Fe has a partly filled d or f shell, its levels are less sure, since its starting structures and spins come from semilocal functionals, and a hybrid too can misplace such a shell.", "These further numbers aren't settled. By DD-RSH-CAM's own states, at +4, +3, +2, +1, 0, −1 and −2, (+2/+1) lies 0.02 eV inside the conduction band, and (+1/0) lies 0.60 eV inside the conduction band. The energy of so spread an electron depends on the cell. At its one k-point, the perfect crystal's lowest empty level lies 0.55 eV above the conduction-band bottom, and the electron gains up to 0.19 eV by exchange with itself."]}, "run_times": ["HSE06 single point, with a search for lower states, in our DFT code, 2 runs (80 to 81 atoms): 674 to 5,043 s each on 8 vCPUs (AMD EPYC, Intel Xeon).", "HSE06 relaxation, with a search for lower states, in our DFT code, 9 runs (80 to 81 atoms): 453 to 8,042 s each on 8 vCPUs (AMD EPYC, Intel Xeon).", "HSE06 band edges of the host in our DFT code (16 atoms): 33 s on 16 vCPUs (AMD EPYC).", "HSE06 relaxation of the host's own cell in our DFT code (16 atoms): 104 s on 8 vCPUs (AMD EPYC).", "HSE06 band edges of the host in our DFT code (16 atoms): 78 s on 8 vCPUs (AMD EPYC).", "DD-RSH-CAM single point, with a search for lower states, in our DFT code, 2 runs (80 to 81 atoms): 1,794 to 3,029 s each on 8 vCPUs (AMD EPYC, Intel Xeon).", "DD-RSH-CAM relaxation, with a search for lower states, in our DFT code, 10 runs (80 to 81 atoms): 1,071 to 28,540 s each on 8 vCPUs (AMD EPYC, Intel Xeon).", "DD-RSH-CAM band edges of the host in our DFT code (16 atoms): 43 s on 16 vCPUs (AMD EPYC).", "DD-RSH-CAM relaxation of the host's own cell in our DFT code (16 atoms): 138 s on 8 vCPUs (AMD EPYC).", "DD-RSH-CAM band edges of the host in our DFT code (16 atoms): 245 s on 8 vCPUs (Intel Xeon).", "HSE06 single point of a reference in our DFT code (1 atoms): 76 s on 8 vCPUs (AMD EPYC).", "r²SCAN single point, with a search for lower states, in our DFT code, 6 runs (80 to 81 atoms): 65 to 439 s each on 8 vCPUs (AMD EPYC, Intel Xeon).", "r²SCAN single point of a reference in our DFT code (1 atoms): 4 s on 8 vCPUs (AMD EPYC)."]}